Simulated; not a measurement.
{"formula": "Sr2GeO4", "space_group": "P2_1/c", "property": "electronic permittivity and Born charges", "method": {"name": "HSE06 perturbation theory, with the ions held, on the structure from r²SCAN", "program": "dft", "known_error": "In our tests of HSE06 on 19 crystals without moments, the electronic permittivity was typically 2% from the measured one, and at worst 35% too low."}, "notes": ["The indices and the reflectance, at normal incidence, hold well below the gap and above the vibrations, and the polarisability is by Clausius and Mossotti's relation. A single permittivity is a mean over directions, and the single index and the reflectance follow from the mean electronic permittivity. The principal indices are listed lowest first, and the birefringence is their spread.", "Tensors have x along a and y in the plane of a and b, and a Born tensor is that of the atom at its site's listed position, with a row for each direction of the field. An element's sites are numbered in the structure's order.", "The structure's stability wasn't tested in HSE06.", "The remaining notes are on the crystal's structure and ground state.", "The gap in r²SCAN is typically 20 to 30% too narrow, by our tests."], "structure": {"cell": {"a": 5.844, "b": 7.218, "c": 11.096, "beta": 116.92}, "sites": [["Sr", "4e", 0.0193, 0.0028, 0.3002], ["Sr", "4e", 0.2994, 0.6535, 0.571], ["Ge", "4e", 0.347, 0.217, 0.5821], ["O", "4e", 0.1437, 0.1693, 0.138], ["O", "4e", 0.2653, 0.1709, 0.9253], ["O", "4e", 0.2753, 0.5176, 0.061], ["O", "4e", 0.3269, 0.7472, 0.3081]], "relaxed_in": "r²SCAN", "starting_structure": "a calculated one from the Materials Project"}, "values": {"electronic_permittivity": 3.11, "refractive_index": 1.76, "principal_refractive_indices": [1.748, 1.763, 1.78], "birefringence": 0.033, "reflectance_below_the_gap": 0.076, "electronic_polarisability_Å3_per_formula_unit": 10.3, "electronic_permittivity_tensor": [[3.1, 0, 0.02], [0, 3.17, 0], [0.02, 0, 3.06]], "born_charges_e": [{"site": "Sr1", "mean": 2.53, "tensor": [[2.48, -0.09, -0.11], [0.04, 2.42, -0.04], [0.02, -0.14, 2.69]]}, {"site": "Sr2", "mean": 2.5, "tensor": [[2.42, 0.07, 0.06], [0.04, 2.79, 0.03], [-0.04, 0.07, 2.28]]}, {"site": "Ge", "mean": 2.94, "tensor": [[3.04, -0.03, 0.08], [-0.01, 3.01, 0.01], [0.09, 0, 2.76]]}, {"site": "O1", "mean": -2.0, "tensor": [[-2.3, -0.28, 0.22], [-0.24, -1.96, 0.13], [0.27, 0.12, -1.74]]}, {"site": "O2", "mean": -2.0, "tensor": [[-1.85, 0.11, 0.12], [0.08, -1.89, -0.29], [0.05, -0.3, -2.27]]}, {"site": "O3", "mean": -1.97, "tensor": [[-1.56, 0.13, 0.03], [0.15, -2.67, 0.13], [0.05, 0.1, -1.66]]}, {"site": "O4", "mean": -1.99, "tensor": [[-2.23, -0.1, -0.41], [-0.06, -1.69, -0.11], [-0.45, -0.02, -2.06]]}]}, "ground_state": {"method": "r²SCAN", "program": "dft", "energy_above_hull_meV_per_atom": 0, "magnetic_order": "none"}, "notes_on_the_results": {"notes": ["The field's k-mesh was a little too coarse. So the response is corrected by two thirds of the change that r²SCAN shows from that mesh to a converged one, since HSE06's electronic permittivity changed by about that share in our tests. Uncorrected, its mean is 3.10."]}, "run_times": {"this_property": ["HSE06 single point (28 atoms, 8 k-points): 41 s on 16 vCPUs (AMD EPYC).", "HSE06 DFPT permittivity and Born charges with their ground state (28 atoms, 8 k-points): 9.5 min on 16 vCPUs (AMD EPYC).", "r²SCAN DFPT permittivity and Born charges with their ground state, 2 runs (28 atoms): 44 s (8 k-points) and 2.2 min (24 k-points, 96-point k-mesh for the field's response in a reduced basis) on 16 vCPUs (AMD EPYC).", "Together these used 3.5 vCPU-hours."]}}